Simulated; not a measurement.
{"formula": "BiPdSbO6", "space_group": "P312", "property": "spin–orbit splittings at the band edges", "method": {"name": "r²SCAN with spin–orbit coupling", "program": "dft", "known_error": "In our tests on 11 semiconductors with no atom heavier than tellurium, r²SCAN's split-off energies were typically 5% under the measured ones (in Carrier and Wei, arXiv:cond-mat/0403409), while its gaps are usually too narrow, and its spin splittings have had only one test against measurement (Sakano et al., arXiv:1205.3005)."}, "notes": ["The bands, and so the gap, were made self-consistent with spin–orbit coupling, with no atom moved.", "Coordinates of k are in the reciprocal axes of the conventional cell.", "The remaining notes are on the crystal's structure and ground state.", "In our tests on compounds of Rh, Ir, Pd, Pt or Au with oxygen or a halogen, the gap in r²SCAN was typically 30 to 50% narrower than HSE06's, which may itself be too wide.", "With spin–orbit coupling a gap in r²SCAN is usually too narrow, so it needn't be nearer the real one than the gap without."], "structure": {"cell": {"a": 5.238, "c": 4.995}, "sites": [["Bi", "1a", 0, 0, 0], ["Pd", "1d", "1/3", "2/3", 0.5], ["Sb", "1f", "2/3", "1/3", 0.5], ["O", "6l", -0.001, 0.364, 0.2809]], "relaxed_in": "r²SCAN", "starting_structure": "a calculated one, made by putting other elements into a structure from the Materials Project or the Crystallography Open Database and relaxing it with the learned potential PET-OMat"}, "values": {"r²SCAN_gap_without_the_coupling_eV": 1.21, "r²SCAN_gap_with_the_coupling_eV": 0.93, "valence_top_at": "near k = (0.67, −0.33, 0.08)", "conduction_bottom_at": "near k = (0.33, 0.33, 0.38)", "valence_spin_splitting_meV": 110, "conduction_spin_splitting_meV": 310}, "ground_state": {"method": "r²SCAN", "program": "dft", "energy_above_hull_meV_per_atom": 0, "magnetic_order": "none"}, "notes_on_the_results": {"notes": ["Without the coupling, neither edge is a threefold level that lies clear of the other bands, so no split-off energy is given.", "Spins at the valence edge: the band's two branches lie 114 meV apart, with their spins along [0 0 1]. The edge is a valley away from the k-points at which time reversal makes them meet, so it has no linear coefficient.", "Spins at the conduction edge: the band's two branches lie 309 meV apart, with their spins along [0 0 1]. The edge is a valley away from the k-points at which time reversal makes them meet, so it has no linear coefficient."]}, "run_times": {"this_property": ["r²SCAN+SOC single point with band energies (9 atoms, 96 k-points, with a search for the band edges over many further k-points): 15 s on 16 vCPUs (AMD EPYC)."]}}